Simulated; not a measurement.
{"material": "amorphous Zr₇₃Hf₂₇ oxynitride with 49% N", "nominal_atomic_percent": {"Hf": 10.36, "N": 30.2, "O": 31.43, "Zr": 28.01}, "how_its_cells_were_made": "The learned potential PET-MAD-S 1.6 cooled 6 melts of about 100 atoms (starting temperature 4300 to 4500 K) at 94 to 300 K/ps, with its pressure corrected to DFT's, to 45% of their starting temperature, and then to 300 K in a few ps. VASP, in r²SCAN+rVV10 without spin, then relaxed each glass's atoms and volume at 0 K. Springs kept the hot anions from pairing. So fast a quench leaves more disorder than a real glass has, and the composition may really crystallise or unmix.", "cell": "Number 2 of 6. One cell's values scatter about the glass's.", "atoms_in_the_cell": {"Hf": 10, "N": 30, "O": 31, "Zr": 28}, "structure": {"method": "A learned potential's quench, last relaxed in r²SCAN+rVV10 by our DFT code.", "cubic_cell_side_angstrom": 10.96, "positions_angstrom": {"Hf": [[5.95, 0.17, 7.68], [9.95, 2.49, 9.52], [8.35, 1.93, 2.2], [2.13, 8.1, 10.08], [4.24, 10.1, 5.26], [7.65, 10.1, 5.06], [8.67, 1.94, 6.58], [0.09, 3.16, 3.21], [10.14, 7.4, 4.56], [7.48, 7.47, 1.86]], "N": [[9.49, 4.34, 2.47], [10.43, 3.16, 7.65], [4.06, 0.64, 6.87], [7.97, 6.08, 8.08], [7.07, 9.11, 0.66], [4.32, 3.05, 3.57], [1.33, 4.39, 1.87], [0.9, 7.24, 3.08], [0.63, 3.69, 10.25], [7.5, 1.02, 0.56], [1.83, 2.73, 4.4], [5.25, 1.42, 9.2], [10.38, 1.67, 2.08], [5.88, 4.38, 9.06], [6.89, 1.07, 6.11], [4.89, 0.37, 3.66], [3.52, 9.66, 9.57], [3.7, 8.49, 4.01], [6.07, 9.44, 6.31], [6.98, 3.17, 3.22], [2.26, 1.28, 1.19], [3.6, 7.36, 0.36], [7.65, 0.51, 3.46], [0.29, 6.02, 7.53], [2.67, 6.4, 8.8], [0.52, 8.46, 5.67], [8.86, 3.99, 10.34], [6.69, 5.92, 3.17], [10.04, 2.58, 5.0], [6.62, 8.75, 3.46]], "O": [[0.7, 0.27, 7.11], [9.55, 5.66, 5.18], [7.78, 3.87, 6.18], [1.15, 9.3, 0.35], [6.54, 9.72, 9.08], [8.76, 8.43, 5.81], [3.78, 4.8, 0.86], [6.61, 4.16, 0.67], [8.88, 9.12, 8.49], [4.67, 10.22, 0.95], [2.56, 1.34, 9.14], [9.27, 0.02, 6.11], [2.36, 10.95, 4.55], [8.18, 1.58, 8.61], [9.2, 7.9, 2.9], [2.77, 5.96, 5.76], [9.01, 6.61, 0.55], [0.44, 9.88, 2.68], [3.22, 3.9, 9.48], [10.29, 0.61, 10.18], [3.97, 5.69, 3.38], [3.06, 9.03, 6.62], [1.05, 8.88, 8.37], [0.8, 6.67, 0.34], [4.71, 2.3, 0.63], [9.6, 9.7, 0.77], [2.23, 3.36, 6.97], [4.86, 3.59, 6.3], [5.59, 7.26, 8.93], [6.17, 6.65, 0.39], [5.96, 6.66, 6.16]], "Zr": [[6.33, 4.95, 7.16], [5.95, 1.93, 4.46], [7.53, 5.54, 10.15], [5.32, 7.25, 4.28], [5.39, 4.37, 2.28], [5.25, 8.61, 10.6], [8.32, 10.34, 10.35], [10.36, 9.53, 7.12], [1.41, 4.56, 8.49], [6.5, 2.54, 10.42], [3.25, 4.15, 5.0], [1.95, 7.27, 6.97], [7.06, 8.08, 7.69], [2.5, 10.51, 7.97], [2.47, 6.25, 1.95], [0.32, 0.21, 1.01], [2.36, 3.28, 0.44], [10.41, 4.95, 0.66], [8.16, 4.65, 3.93], [3.82, 0.6, 10.7], [0.75, 2.08, 6.08], [9.57, 5.07, 7.15], [4.28, 5.71, 9.97], [1.71, 9.02, 4.02], [10.75, 8.16, 1.46], [6.32, 10.4, 2.19], [3.08, 1.39, 3.19], [3.99, 2.52, 8.03]]}}, "density": {"method": "The volume that VASP's r²SCAN+rVV10 gave after the learned potential's quench.", "known_error": "It was 4% from the measured density (root mean square) in 45 oxide glasses and dense films.", "g_per_cm3": 6.63}, "thermal_conductivity": {"method": "Calculated by the harmonic theory of Allen and Feldman, in r²SCAN+rVV10 without spin, by our plane-wave PAW DFT code. That relaxed the cell's atoms again at its volume, to 0.003 eV/Å, and found its force constants by perturbation theory, at 500 eV and Γ. They were interpolated to 4×4×4 wavevectors, with the long-ranged forces of the Born charges. A mode's diffusivity sums its couplings to the others by the heat flux, and we gave that sum's delta function a Gaussian's standard deviation of 1.1 meV, which is four spacings of the lower half of the modes. The modes have Bose–Einstein statistics, and the structure is frozen at every temperature. Anharmonicity, the long free paths of sound waves, any electrons' heat and a film's interfaces are left out.", "known_error": "It usually reads low, and it failed its check on films. For about 55 bulk oxide glasses at room temperature, it gave a median 0.8 of the measured value, and 0.65 to 1.1 for eight in ten. About a quarter of those were measured as diffusivities, which we multiplied by our own heat capacities. For 19 oxide and nitride films the median was 0.8 too, but that range was 0.5 to 1.6, and it predicted the changes between one laboratory's films no better than assuming none. In–Zn and In–Ga–Zn oxides read 0.45 to 0.75, and no oxide of Hf or Zr could be checked. Other temperatures are nearly unchecked, and the cold values can be much lower still, as Si₃N₄'s was at 100 K.", "at_300_k_w_per_m_k": 0.949, "along_x_y_and_z_at_300_k_w_per_m_k": [0.96, 0.961, 0.924], "by_temperature_w_per_m_k": {"100 K": 0.476, "150 K": 0.658, "200 K": 0.789, "250 K": 0.883, "300 K": 0.949, "400 K": 1.03, "500 K": 1.08, "600 K": 1.1}}, "dielectric_response": {"method": "Perturbation theory in r²SCAN+rVV10 by our DFT code, on a shifted 2×2×2 mesh, with the ions' part from the harmonic modes at Γ. One soft mode can dominate that part in a cell.", "known_error": "These weren't themselves checked against measurements. In 356 oxide cells both constants were a median 2% above those of a method in VASP, whose static constant erred by about 25% against measured oxides. That one was 1.6 to 1.8 times too high for five of nine films with much La or Zr, and only 0.4 to 0.6 of the four highest measured constants, those of Nb₂O₅, SrTa₂O₆, LaLuO₃ and a bismuth borate.", "electronic_dielectric_constant": 6.19, "static_dielectric_constant": 26.9, "mean_born_charges_e": {"Hf": 4.85, "N": -3.43, "O": -2.8, "Zr": 5.04}}, "notes_on_the_results": {"remarks": ["3 of the 6 melts showed Bragg peaks at first, and ended amorphous only when cooled again, faster."]}, "run_times": ["r²SCAN+rVV10 relaxation, perturbation theory with a field and Allen–Feldman sums in our DFT code (99 atoms): 599 s on 16 vCPUs (AMD EPYC)."]}